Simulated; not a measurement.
{"formula": "Zn2BeO3", "space_group": "Imm2", "property": "point defect", "of": {"defect": "interstitial O"}, "method": {"name": "HSE06 supercell at one k-point, with the atoms held where r²SCAN left them after a search in PBEsol, and corrected for its size", "program": "VASP 6.6.1, with our DFT code for the band gap and the permittivities, and pydefect 0.10.1 for the correction", "known_error": "This sort of defect wasn't checked systematically, but donors' levels deeper than 0.1 eV were 0.3 eV from measured ones on average, and anion vacancies' 0.5 eV."}, "notes": ["VASP then ran HSE06 on six of the defect's structures and on the perfect cell, with the atoms held. Those are the states that were stable in r²SCAN or might become so, and the hybrid hasn't tested any other charge. The valence-band top is the perfect cell's highest level, moved by r²SCAN's step from its k-point to the true top, and the gap of 3.6 eV is HSE06's by our DFT code.", "Each charge's spin was chosen at a k-point that splits degenerate levels, and in PBEsol unless another came close there, so a higher one may be the true one. Only its likeliest places were calculated, so a lower one may have been missed. Only the nearest neighbours are listed, so longer bonds may be left out.", "The remaining notes are on the crystal's structure and ground state.", "The gap of an oxide of Zn, Cd, In or tetravalent Sn in r²SCAN is often half the real one."], "caution": "Some of these results are doubtful; see the notes after them.", "structure": {"cell": {"a": 2.985, "b": 9.104, "c": 4.371}, "sites": [["Zn", "4d", 0, 0.3382, 0], ["Be", "2a", 0, 0, 0.0028], ["O", "2b", 0, 0.5, 0.298], ["O", "4d", 0, 0.1483, 0.2114]], "relaxed_in": "r²SCAN", "starting_structure": "a calculated one from the Alexandria database"}, "values": {"host_band_gap_eV": 3.57, "stable_charges": [1, 0, -1, -2], "transition_levels": [{"charges": "+1/0", "above_valence_band_eV": 0.32, "below_conduction_band_eV": 3.25}, {"charges": "0/-1", "above_valence_band_eV": 2.79, "below_conduction_band_eV": 0.78}, {"charges": "-1/-2", "above_valence_band_eV": 2.86, "below_conduction_band_eV": 0.71}]}, "ground_state": {"method": "r²SCAN", "program": "our DFT code", "energy_above_hull_meV_per_atom": 64, "magnetic_order": "none"}, "notes_on_the_results": {"notes": ["Charges from +2 to −2 were calculated, in a supercell of 96 atoms whose images lie 10.6 Å apart. There, at one mean-value k-point, away from Γ, VASP relaxed a range of defect structures with PBEsol, and then, with r²SCAN, the best at each charge that the defect held. A relaxation stops, often at its first step in the second functional, once it is predicted to gain under 4 meV more in the first or 8 meV in the second, and that gain is counted. One that runs out of steps may have up to 50 meV left. The size correction (after Kumagai and Oba) uses a static permittivity of 8.0 to 10.5 by axis.", "As the Fermi level rises through the gap, the defect's charge goes from +1 to 0, then −1, then −2. (+1/0) lies 0.32 eV above the valence-band top and 3.25 eV below the conduction-band bottom. (0/−1) lies 2.79 eV above the valence-band top and 0.78 eV below the conduction-band bottom. (−1/−2) lies 2.86 eV above the valence-band top and 0.71 eV below the conduction-band bottom.", "Counting from the valence-band top, the study from r²SCAN's energies, in the same gap, has (+1/0) at 0.69 eV; (0/−1) at 2.57 eV; (−1/−2) at 2.96 eV.", "At a charge of −2, it has 1 Be at 1.54 Å and 2 Zn at 2.00 Å, and one O atom has moved 1.3 Å away from it. At a charge of −1, with one unpaired electron and 85% of the atoms' spin on two O, it has 1 Be at 1.55 Å and 2 Zn at 2.03 Å, and one O atom has moved 1.1 Å away from it. At a charge of 0, it has 1 O at 1.51 Å and 1 Be at 1.61 Å, and one O atom has moved 0.8 Å away from it. At a charge of +1, with one unpaired electron and 69% of the atoms' spin on two O, it has 1 O at 1.39 Å.", "At a charge of +1, HSE06 leaves a force of 2.3 eV/Å, net of any in the perfect cell, on an atom, so that state might gain up to some tenths of an eV by relaxing.", "Its structures include those of a second search, for the crystal's doping limits, which chooses its own starting structures and charges. The best structure at a charge of −2 came from the search for a trapped hole, one of whose distortions stays when the hole is taken out. That search was then made again. Each of those new best structures, as PBEsol had it, was also relaxed at the charges beside its own, which gave no clearly lower state in which the defect holds its charge. Such a structure was kept in place of the first search's only if r²SCAN put it over 0.05 eV lower, both with and without the size correction and the band edges' moves. Where the hybrid ran a charge at which such a structure had replaced one of nearly the same energy, it ran both, and took the lower by its own energies.", "The charge −1 is stable by only 0.03 eV, which is within this method's error, so it may not be stable at all. HSE06 often makes so wide a gap too narrow, by a few tenths of an eV or, in the widest, by over 2 eV, so levels may lie further from one edge or both than is given, and one just inside the true gap may be missed."]}, "run_times": {"this_property": ["Our DFT code, r²SCAN single point (6 atoms, 144 k-points): 5 s on 4 vCPUs (Intel Xeon 6975P-C).", "Our DFT code, HSE06 single point (6 atoms, 144 k-points): 10 s on 16 vCPUs (AMD EPYC).", "Our DFT code, r²SCAN single point with band energies (6 atoms, 384 k-points, bands at 4 k-points): 4 s on 4 vCPUs (AMD EPYC).", "Our DFT code, r²SCAN DFPT Γ-point phonons, permittivity and Born charges with their ground state (6 atoms, 243 k-points, further k-points of its own for the field's response): 36 s on 4 vCPUs (Intel Xeon 6975P-C).", "pydefect, finite-size charge corrections, 37 runs: 2 to 5 s each on 4 vCPUs, summing to 1.9 min.", "Its runs, timed or not, include those on the perfect crystal, and the semilocal search for the defect's structures."]}}